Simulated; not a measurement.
{"formula": "Ti3SnO7", "space_group": "P2_1/m", "property": "vacancy", "of": {"defect": "Ti vacancy", "charge": 0}, "method": {"name": "r²SCAN supercell, relaxed in a fixed cell", "program": "dft", "known_error": "In 25 pure metals the vacancy's energy was 0.3 eV from the measured one on average and up to 1.1 eV off, and five vacancies other than O's in compounds with a gap were 0.2 to 1.1 eV too low; no alloy or metallic compound was checked, and of magnetic compounds only two oxides, whose O vacancies were 0.3 and 0.9 eV too high."}, "notes": ["Only the neutral defect was calculated, though in a crystal with a gap a charged one may cost less.", "An element's sites are numbered in the order in which the structure lists them.", "The values leave out spin–orbit coupling.", "The remaining notes are on the crystal's structure and ground state.", "The gap in r²SCAN is typically 20 to 30% too narrow, by our tests."], "caution": "Some of these results are doubtful; see the notes after them.", "structure": {"cell": {"a": 6.561, "b": 3.779, "c": 10.748, "beta": 97.94}, "sites": [["Ti", "2e", 0.0485, 0.25, 0.3951], ["Ti", "2e", 0.1942, 0.25, 0.0649], ["Ti", "2e", 0.7497, 0.25, 0.156], ["Sn", "2e", 0.5007, 0.25, 0.6385], ["O", "2e", 0.0688, 0.25, 0.2169], ["O", "2e", 0.2397, 0.25, 0.8818], ["O", "2e", 0.3422, 0.25, 0.4505], ["O", "2e", 0.458, 0.25, 0.1235], ["O", "2e", 0.7484, 0.25, 0.3271], ["O", "2e", 0.8567, 0.25, 0.9806], ["O", "2e", 0.9684, 0.25, 0.5727]], "relaxed_in": "r²SCAN", "starting_structure": "a guess, made by putting other elements into another crystal's structure, and relaxing or resizing it with learned potentials"}, "values": {"formation_energy_with_its_atom_put_in_its_element_eV": null, "element_as": null, "change_of_net_moment_muB": null}, "ground_state": {"method": "r²SCAN", "program": "dft", "energy_above_hull_meV_per_atom": 36, "magnetic_order": "none"}, "notes_on_the_results": {"notes": ["Another defect let the crystal relax to a form that is 3 meV per atom lower, so the crystal is unstable at 0 K.", "Its energy isn't settled. Of the 39 atoms over 5.2 Å away, it moves 1 by more than the 0.5 Å that is allowed. The largest such move is O's 0.67 Å, so the supercell may be too small for it, or the crystal unstable. In a supercell of 88 atoms that repeats every 10.0 Å, the calculation gave 8.05 eV for the vacancy on Ti3, against ω-Ti (space group P6/mmm, lower in r²SCAN than its usual form). The vacancy is set against the supercell relaxed without it, which lies 0.17 eV under the undistorted crystal. A lone vacancy's energy in this crystal may be very different, so nothing here counts as a value. A learned potential (PET-OMat) gave DFT its first guess. 30 further starting structures for DFT had a new bond or two between the vacancy's anions, or one anion moved into the empty site. Those gave no clearly lower form."]}, "run_times": {"this_property": ["The learned potential PET-OMat, relaxations of a supercell with a vacancy (87 atoms, 3 defect positions): 3.3 min on 16 vCPUs (AMD EPYC).", "r²SCAN relaxation in a fixed cell, 39 runs (9 k-points): from 30 s (87 atoms, 9 steps) to 3.6 min (87 atoms, 18 steps) on 16 vCPUs (AMD EPYC), summing to 71 min.", "r²SCAN single point, 81 runs: from 22 s (87 atoms, 9 k-points) to 87 s (87 atoms, 9 k-points, spin-polarised) on 16 vCPUs (AMD EPYC), summing to 69 min.", "r²SCAN single point, 2 runs (22 atoms): 11 s (36 k-points) and 18 s (72 k-points) on 4 vCPUs (AMD EPYC).", "Together these used 38 vCPU-hours.", "Its runs, timed or not, include those on the perfect crystal, but not any shared ones behind its element's energy."]}}